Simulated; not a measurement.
{"formula": "C10H8Br2N2Zn", "space_group": "C2/c", "property": "spin–orbit splittings at the band edges", "method": {"name": "r²SCAN with spin–orbit coupling", "program": "dft", "known_error": "In our tests on 11 semiconductors with no atom heavier than tellurium, r²SCAN's split-off energies were typically 5% under the measured ones (in Carrier and Wei, arXiv:cond-mat/0403409), while its gaps are usually too narrow, and its spin splittings have had only one test against measurement (Sakano et al., arXiv:1205.3005)."}, "notes": ["The bands, and so the gap, were made self-consistent with spin–orbit coupling, with no atom moved.", "The crystal has an inversion, which with time reversal keeps every level twofold, so no band's spins are split.", "Coordinates of k are in the reciprocal axes of the conventional cell.", "The remaining notes are on the crystal's structure and ground state.", "In a crystal of molecules, the gap in r²SCAN+rVV10 was typically 35 to 45% narrower than by G₀W₀ in our tests."], "structure": {"cell": {"a": 10.81, "b": 14.247, "c": 7.606, "beta": 100.88}, "sites": [["N", "8f", 0.1183, 0.0935, 0.2247], ["H", "8f", 0.0884, 0.1418, 0.7222], ["H", "8f", 0.1023, 0.4705, 0.8663], ["H", "8f", 0.1953, 0.3706, 0.3409], ["H", "8f", 0.2285, 0.33, 0.8198], ["Zn", "4e", 0, 0.202, 0.25], ["C", "8f", 0.0653, 0.0083, 0.2344], ["C", "8f", 0.131, 0.0736, 0.7138], ["C", "8f", 0.1954, 0.4789, 0.8354], ["C", "8f", 0.2344, 0.0999, 0.1895], ["C", "8f", 0.248, 0.4332, 0.3218], ["Br", "8f", 0.0068, 0.2951, 0.5065]], "relaxed_in": "r²SCAN+rVV10", "starting_structure": "a measured one from the Crystallography Open Database"}, "values": {"r²SCAN_gap_without_the_coupling_eV": 2.75, "r²SCAN_gap_with_the_coupling_eV": 2.71, "valence_top_at": "zone-boundary point k = (0, 1, 0)", "conduction_bottom_at": "zone-boundary point k = (0, 1, 0)", "valence_spin_splitting_meV": 0, "valence_spin_splitting_coefficient_α_eV_Å": 0, "conduction_spin_splitting_meV": 0, "conduction_spin_splitting_coefficient_α_eV_Å": 0}, "ground_state": {"method": "r²SCAN+rVV10", "program": "dft", "energy_above_hull_meV_per_atom": 196, "magnetic_order": "none"}, "notes_on_the_results": {"notes": ["Without the coupling, neither edge is a threefold level that lies clear of the other bands, so no split-off energy is given.", "The remaining notes are on the crystal's structure and ground state.", "Its volume ends 6% smaller than in the measured structure from which it began. The calculation leaves out thermal and zero-point expansion."]}, "run_times": {"this_property": ["r²SCAN single point, 2 runs (46 atoms): 5 s (24 k-points) and 18 s (80 k-points) on 16 vCPUs.", "r²SCAN single point with band energies, 2 runs (46 atoms, 24 k-points): 6 s (bands at 5 k-points) and 14 s (bands at 50 k-points) on 16 vCPUs (AMD EPYC).", "r²SCAN+SOC single point with band energies (46 atoms, 24 k-points, with a search for the band edges over many further k-points): 14 s on 16 vCPUs (AMD EPYC).", "Together these used 15 vCPU-minutes."]}}